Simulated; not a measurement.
{"formula": "MgRh2Si2", "space_group": "I4/mmm", "property": "relaxed structure and formation energy", "method": {"name": "r²SCAN", "program": "dft", "known_error": "On alloys and other crystals with few anions or none in our tests, it missed measured formation enthalpies by 0.05 eV per atom and volumes by 1.5% on average. Its competing phases and elements may have used any of our builds. Put on one zero, their energies agreed within 0.13 meV per atom in nine of ten, but about one magnetic run in fifty ended in another state."}, "notes": ["A learned potential took the relaxation's first steps, and DFT finished it. No distortion of lower symmetry was looked for, except any that an order of spins or orbitals brings, so the crystal may be unstable against one.", "The hull is built from a list of measured and predicted phases of these elements, in the same method. Most of those were relaxed by a learned potential and then loosely by DFT, which in a few left the potential's cell as it was.", "In our tests the cohesive energies of 22 transition metals missed by 0.4 eV per atom on average, and a compound carries its elements' errors in proportion.", "The states at the Fermi level are averaged over about 0.1 eV.", "The formation energy is relative to hcp Mg, fcc Rh and diamond Si."], "structure": {"cell": {"a": 4.02, "c": 9.619}, "sites": [["Mg", "2a", 0, 0, 0], ["Rh", "4d", 0, 0.5, 0.25], ["Si", "4e", 0, 0, 0.3781]], "relaxed_in": "r²SCAN", "before_relaxation": {"source": "a calculated one from the Alexandria database", "space_group": "I4/mmm", "cell": {"a": 4.068, "c": 9.59}, "sites": [["Mg", "2a", 0, 0, 0], ["Rh", "4d", 0, 0.5, 0.25], ["Si", "4e", 0, 0, 0.3781]]}}, "values": {"formation_energy_eV_per_atom": -0.753, "energy_above_hull_meV_per_atom": 33, "cohesive_energy_eV_per_atom": 5.14, "band_gap_eV": 0.0, "states_at_fermi_level_per_eV_per_atom": 0.35, "unenhanced_sommerfeld_coefficient_mJ_per_K2_per_mol_of_atoms": 0.82, "density_g_per_cm3": 6.12, "volume_Å3_per_atom": 15.54, "magnetic_order": "none", "dimensions_of_bonding": 3, "is_polar": false, "nearest_neighbours_Å": {"Si–Si": 2.35, "Rh–Si": 2.36, "Mg–Si": 3.07}, "neighbours": {"Mg": "8 Si at 3.07 Å and 8 Rh at 3.13 Å [2 more Si at 3.64 Å]", "Rh": "4 Si at 2.36 Å, 4 Rh at 2.84 Å and 4 Mg at 3.13 Å", "Si": "1 Si at 2.35 Å, 4 Rh at 2.36 Å and 4 Mg at 3.07 Å [1 more Mg at 3.64 Å]"}, "lowest_mixture_of_other_formulas": [{"formula": "MgRhSi", "space_group": "Pnma", "share_of_atoms": 0.6, "formation_energy_eV_per_atom": -0.745, "structure_is_from": "OQMD"}, {"formula": "RhSi", "space_group": "Pnma", "share_of_atoms": 0.4, "formation_energy_eV_per_atom": -0.846, "structure_is_from": "the Materials Project"}], "energy_above_that_mixture_meV_per_atom": 33}, "notes_on_the_results": {"notes": ["Learned potentials relaxed some other structures of this formula and put them higher, and DFT didn't calculate them. The nearest is in space group P2_1/c, and is estimated to lie about 175 meV per atom higher.", "The relaxed crystal is itself among the listed phases, one built by analogy with a form of CaRh₂Si₂.", "No lower state came from starting with parallel spins."]}, "run_times": {"relaxation_and_ground_state": ["The learned potential PET-MAD, first guess at the structure, which DFT may not use (5 atoms): 14 s on 4 vCPUs (AMD EPYC).", "r²SCAN single point, 5 runs (5 atoms): from 5 s (128 k-points, spin-polarised) to 9 s (400 k-points, spin-polarised, light settings) on 4 vCPUs (AMD EPYC), summing to 33 s.", "r²SCAN relaxation, 2 runs (5 atoms, 5 steps): 10 s (512 k-points) and 12 s (1,125 k-points) on 4 vCPUs (AMD EPYC).", "r²SCAN single point with band energies (5 atoms, 576 k-points, bands at 284 k-points): 10 s on 4 vCPUs (AMD EPYC).", "Together these used 5.3 vCPU-minutes."]}}